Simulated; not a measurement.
{"formula": "SrRh2Zn3", "space_group": "Cmcm", "property": "plasma frequency and Fermi velocity", "method": {"name": "r²SCAN", "program": "The DFT code and BoltzTraP2 26.3.1", "known_error": "In our tests on 28 metals, its plasma frequencies missed the measured ones by 13% in the median and were mostly too high, most of all in the magnets Fe and FeSn, at 1.7 and 2.6 times the measured."}, "notes": ["BoltzTraP2 interpolated the bands from 2873 irreducible k-points. The sums over the Fermi surface are at 300 K, without spin–orbit coupling. The plasma frequency is Drude's, unscreened. All electrons are taken to have one mean free path λ, which isn't calculated. Correlations that make electrons heavier are left out."], "caution": "The crystal's structure or ground state is in some doubt; see the notes after the results.", "structure": {"cell": {"a": 9.743, "b": 7.893, "c": 5.768}, "sites": [["Sr", "4c", 0, 0.1601, 0.25], ["Rh", "8e", 0.2912, 0, 0], ["Zn", "4c", 0, 0.5517, 0.25], ["Zn", "8g", 0.196, 0.7698, 0.25]], "relaxed_in": "r²SCAN", "starting_structure": "a calculated one from the Alexandria database"}, "values": {"plasma_frequency_eV": 3.21, "rms_fermi_velocity_1e5_m_per_s": 4.53, "resistivity_times_mean_free_path_1e-16_ohm_m2": 23.0, "lowest_plasma_frequency_eV": 2.75, "highest_plasma_frequency_eV": 3.85, "resistivity_times_mean_free_path_along_best_axis_1e-16_ohm_m2": 17.6, "resistivity_times_mean_free_path_along_worst_axis_1e-16_ohm_m2": 29.4}, "ground_state": {"method": "r²SCAN", "program": "dft", "energy_above_hull_meV_per_atom": 0, "magnetic_order": "none"}, "notes_on_the_results": {"notes": ["The plasma frequency is 3.85 eV along b, 2.93 along c and 2.75 along a, with a root mean square of 3.21. On their own k-mesh, these sums have 0.36 states per eV and atom at the Fermi level.", "The resistivity times λ is 17.6 × 10⁻¹⁶ Ω m² along b, 25.5 along c and 29.4 along a, with a harmonic mean of 23.0.", "The remaining notes are on the crystal's structure and ground state.", "Learned potentials relaxed some other structures of this formula and put them higher, and DFT didn't calculate them, so one may still be lower."]}, "run_times": {"this_property": ["r²SCAN single point with band energies, 10 runs (12 atoms, 200 k-points): from 10 s (bands at 64 k-points) to 42 s (bands at 1,437 k-points) on 16 vCPUs (AMD EPYC), summing to 4.0 min.", "BoltzTraP2, band interpolation and Boltzmann transport, 5 runs (12 atoms, 7 bands): from 3 s (64 irreducible k-points) to 46 s (2,873 irreducible k-points) on 4 vCPUs (Intel Xeon), summing to 64 s.", "Together these used 68 vCPU-minutes."]}}